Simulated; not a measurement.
{"subject": "A step of wet etching: the Ti–O bond of Ti(OH)₂F–OTi(OH)₃, attacked in water by OH⁻, with 3 further water molecules", "context": "The cluster is a free molecule that stands for one site of TiO₂, with no lattice to hold it. A metal starts with at most four neighbours here, fewer than it has in many solids, and so may react far more easily than its film. Its levels include its uptake of water, which is taken to be fast, so they aren't like for like with a nonmetal's. It can take up only the case's own few waters, which it shares with any second metal, so it may still have too few. The etchant is met in TMAH, KOH and ammonia baths. Clusters and etchants are crossed systematically, so this needn't be a workable etch, and one step's rate isn't a film's etch rate.", "cluster_smiles": "[OH][Ti]([OH])([OH])[O:2][Ti:1]([OH])([OH])[F]", "etchant_smiles": "[OH-:3]", "numbered_atoms": "1 is the centre, 2 leaves it, and 3 or an atom like it attacks. Protons on N, O, S and halogens are free to move, so the names are of the starting forms.", "total_charge": -1, "method": {"search": "A learned potential (OrbMol-v2), with a correction for the solvent that we fitted to DFT, searched at random for the complexes, intermediates and saddles, with protons passing directly or by way of the other molecules. It kept only paths on which the named etchant breaks the named bond, though a water may bind the centre too, and which leave the cluster's other bonds whole. So an attack by another of the molecules, on another bond or on a capping group may be faster. It also left out structures with a further bridge to a metal, which can be much lower. Most of that search ran on a quicker network that we taught to copy the potential, which then refined the lowest. A second search tried more of the waters on each metal, and other ways of sharing them and their protons, at the minima and saddles of the likelier paths, and a third did so again at those that then seemed to decide the barrier. DFT converged those that seemed clearly lower, and ωB97M-V chose among them. B3LYP-D4 binds each of a metal's ligands about 10 kJ/mol more weakly than ωB97M-V. That, and its liking for H₃O⁺, were then allowed for in choosing those forms, the paths and the side wells. All structures are closed shells, so no path by way of radicals, or of the solid's own electrons and holes, was searched.", "structures_and_vibrations": "B3LYP-D4 in PySCF, in a C-PCM continuum of water with SMD's radii (but at least 2 Å for metals), then converged the lowest candidates, followed each saddle downhill to both its ends by relaxations in short steps, and gave the vibrations, by differences of its forces. Its basis is def2-SVP on H to F, and def2-TZVP on heavier atoms without the main groups' f functions, with diffuse functions on N, chalcogens and halogens. Every structure, vibration and energy here is from DFT or beyond. ", "energies": "Final energies are single points by PySCF, in the def2-TZVPD basis with density fitting, in SMD's continuum of water at 25 °C, with SMD18's radii for Br and I and at least 2 Å for each metal. Elements past Kr have def2's scalar-relativistic core potentials, and there is no other relativity, no spin–orbit coupling and no counterpoise correction. The second continuum is C-PCM, with 1.2 times the van der Waals radii (1.32 Å for H, and at least 2.4 Å for metals) and no surface tensions. The values in a vacuum are on the same structures. There most ions with two or more negative charges don't bind their last electrons, which only the basis holds in. CCSD(T) is a composite estimate of its basis limit in a vacuum, with ωB97M-V's solvation energy added: Hartree–Fock in quadruple zeta, MP2's correlation extrapolated from triple and quadruple zeta (both by PySCF), and Psi4's DLPNO-CCSD(T) less its local MP2 in triple zeta, with its normal cut-offs, but for a tight one on pairs and looser ones on triples. The bases are jun-cc-pV(n+d)Z for H, B to F and Al to Cl, cc-pwCVnZ for the d block, and aug-cc-pwCVnZ less its highest diffuse shell for the heavier p block, with core potentials from Cu on. The d block's outer cores and the heavier p block's d shells are correlated, and other cores are frozen. On 14 small reactions of ours, the local approximation was 0.014 eV (0.6% of their mean size) from canonical CCSD(T) on average, and at most 0.04 eV (3%), and bound every complex a little too weakly.", "charges_and_bond_orders": "Charges, Wiberg's bond orders (both in intrinsic atomic orbitals) and frontier levels are ωB97M-V's in SMD. Atoms are numbered by their lines in that point's own structure, and angles are in degrees.", "free_energies": "A free energy adds to each method's energy the zero-point and thermal terms of a rigid rotor and harmonic oscillator, with Grimme's free-rotor entropy for soft modes, at 1 mol/L. Each state is the lowest arrangement that was found for it, with no symmetry number or entropy of conformers, so values are for one bond. Changes of conformer and of hydrogen bonds, the moves of protons away from an intermediate's centre or within the reactants' and products' complexes, and a metal's uptake of water are all taken to be fast.", "barriers_and_rates": "The barrier is the largest rise in free energy along the path, from the separate reactants, their complex, or any intermediate that is reached before that rise's top. B3LYP-D4, with estimated thermal terms, judges which minima off the path are so reached. But where such a minimum seemed deep enough to raise the barrier, and its way in lay within about 30 kJ/mol of that top, ωB97M-V at 25 °C settles it for all methods. Every method's barrier is along the path that is lowest by ωB97M-V, which needn't be its own lowest. Rates are Eyring's, with no tunnelling or recrossing. The continuum is that of pure water at 25 °C at every temperature, which is a rough stand-in for a hot or concentrated bath, and its own entropy is counted in the energy. Bringing molecules together costs a gas's entropy here, so a barrier from the separate reactants probably grows too fast with temperature, by roughly 15 kJ/mol in 100 K, and these rates give no reliable activation energy."}, "known_errors": "These calculations missed their check against measurements, in every method. On 31 measured rates of molecules in water, ωB97M-V's barriers are 13 kJ/mol (17%) off on average, which is over a hundredfold in rate. It orders 49 of 53 clearly different pairs of molecules' rates rightly, but its differences are about as far off as the measured ones are large. Against 19 etch rates of Si, Ge and their compounds, each taken as one site's barrier, it's 27 kJ/mol (30%) off, and orders only 16 of 21 clear pairs rightly, so it doesn't predict selectivities. Its 22 activation energies are 30 kJ/mol (51%) too low on average. No molecule tested an oxidation, fluoride's attack on Si, or any bond of Si or Ge but Si–O, and nothing tested HfO₂, ZrO₂, a low-k film or any III–V compound but AlN. For metals, ωB97M-V's barriers are 15 kJ/mol (29%) too low on average for eight exchanges on dissolved Al and Ga. Against nine etch rates of metals' oxides they are 44 (54%) too low, and order only 8 of 14 clear pairs rightly. Water's own path also runs in such a bath, so a barrier above water's doesn't mean that this etchant slows the step. In our own tests, three new searches in place of the one, with an earlier and less thorough way of following them up, moved 102 barriers by 4 kJ/mol (6%) on average, 13 of them by over 10, and by at most 26. Converging and vibrating the structures again in a triple-zeta basis on every atom moved 21 smaller cases' barriers by 1.2 kJ/mol (1.4%) on average, and by at most 4. The forces leave out the grid's response. Adding it, on a finer grid, moved 34 structures' free energies by 0.3 kJ/mol on average (0.4% of a typical barrier), and by at most 3.", "separate_reactants": {"about": "The zero of every level is the cluster alone at 1 mol/L, and the etchant together with its waters at 1 mol/L, each in the continuum. Its metal has taken up no more water there, so the other levels include any that it then binds.", "cluster": {"centre": "Ti6", "centre's_charge": 1.58, "centre's_neighbours": [{"atoms": "Ti6–O5", "group": "O(Ti), which leaves", "length_ang": 1.784, "bond_order": 1.05, "charge": -0.74, "hydrogen_bonds_accepted": 0}, {"atoms": "Ti6–O7", "group": "OH", "length_ang": 1.8, "bond_order": 1.02, "charge": -0.77, "hydrogen_bonds_accepted": 0, "angle_from_the_leaving_atom": 112}, {"atoms": "Ti6–O8", "group": "OH", "length_ang": 1.827, "bond_order": 0.93, "charge": -0.79, "hydrogen_bonds_accepted": 1, "angle_from_the_leaving_atom": 105}, {"atoms": "Ti6–F9", "group": "F", "length_ang": 1.811, "bond_order": 0.76, "charge": -0.53, "hydrogen_bonds_accepted": 0, "angle_from_the_leaving_atom": 110}], "highest_filled_eV": -11.323, "lowest_empty_eV": 0.378}, "etchant_with_its_waters": {"molecules": "OH⁻ + 3 H₂O", "highest_filled_eV": -9.85}}, "mechanism": "hydrolysis, in which the metal's uptake of water isn't counted as a step of its own", "lowest_path_found": [{"point": "the reactants' complex", "molecules": "Ti₂H₁₀O₉F⁻ + H₂O", "free_energy_at_25_C_kJ_per_mol": {"PBE0-D3(BJ)": -33.4, "r²SCAN-D4": -50.5, "LC-ωPBE-D3(BJ)": -44.2, "ωB97M-V in C-PCM": -65.0}, "energy_without_thermal_terms_by_ωB97M-V_kJ_per_mol": -150.7, "centre": "Ti6", "centre's_charge": 1.39, "centre's_neighbours": [{"atoms": "Ti6–O5", "group": "O(Ti), which leaves", "length_ang": 1.989, "bond_order": 0.53, "charge": -0.77, "hydrogen_bonds_accepted": 0}, {"atoms": "Ti6–O7", "group": "O", "length_ang": 1.665, "bond_order": 1.82, "charge": -0.77, "hydrogen_bonds_accepted": 0, "angle_from_the_leaving_atom": 101}, {"atoms": "Ti6–O8", "group": "OH", "length_ang": 1.932, "bond_order": 0.69, "charge": -0.86, "hydrogen_bonds_accepted": 1, "angle_from_the_leaving_atom": 94}, {"atoms": "Ti6–F9", "group": "F", "length_ang": 1.903, "bond_order": 0.57, "charge": -0.64, "hydrogen_bonds_accepted": 0, "angle_from_the_leaving_atom": 152}, {"atoms": "Ti6–O10", "group": "OH₂", "length_ang": 2.239, "bond_order": 0.26, "charge": -0.74, "hydrogen_bonds_accepted": 0, "angle_from_the_leaving_atom": 80}, {"atoms": "Ti6–O12", "group": "OH₂", "length_ang": 2.639, "bond_order": 0.1, "charge": -0.79, "hydrogen_bonds_accepted": 0, "angle_from_the_leaving_atom": 81}]}, {"point": "saddle 1", "what": "Between the two ends of its descents, Ti6–O5 breaks.", "unstable_mode_per_cm": "87i", "that_mode_mostly_changes": ["O5–Ti6"], "free_energy_at_25_C_kJ_per_mol": {"PBE0-D3(BJ)": -7.1, "r²SCAN-D4": -19.8, "LC-ωPBE-D3(BJ)": -8.6, "ωB97M-V in C-PCM": -34.7}, "energy_without_thermal_terms_by_ωB97M-V_kJ_per_mol": -112.4, "centre": "Ti6", "centre's_charge": 1.46, "centre's_neighbours": [{"atoms": "Ti6–O5", "group": "OH(Ti), which leaves", "length_ang": 2.8, "bond_order": 0.09, "charge": -0.82, "hydrogen_bonds_accepted": 0}, {"atoms": "Ti6–O7", "group": "OH", "length_ang": 1.877, "bond_order": 0.79, "charge": -0.85, "hydrogen_bonds_accepted": 1, "angle_from_the_leaving_atom": 79}, {"atoms": "Ti6–O8", "group": "O", "length_ang": 1.686, "bond_order": 1.62, "charge": -0.8, "hydrogen_bonds_accepted": 1, "angle_from_the_leaving_atom": 79}, {"atoms": "Ti6–F9", "group": "F", "length_ang": 1.855, "bond_order": 0.67, "charge": -0.58, "hydrogen_bonds_accepted": 0, "angle_from_the_leaving_atom": 175}, {"atoms": "Ti6–O12", "group": "OH", "length_ang": 1.901, "bond_order": 0.72, "charge": -0.86, "hydrogen_bonds_accepted": 1, "angle_from_the_leaving_atom": 76}]}, {"point": "the products' complex", "molecules": "TiH₃O₄⁻ + TiH₃O₃F + 3 H₂O", "free_energy_at_25_C_kJ_per_mol": {"PBE0-D3(BJ)": -26.7, "r²SCAN-D4": -28.3, "LC-ωPBE-D3(BJ)": -21.7, "ωB97M-V in C-PCM": -34.6}, "energy_without_thermal_terms_by_ωB97M-V_kJ_per_mol": -113.8, "centre": "Ti6", "centre's_charge": 1.56, "centre's_neighbours": [{"atoms": "Ti6–O5", "group": "OH(Ti), which leaves", "length_ang": 3.945, "bond_order": 0, "charge": -0.84, "hydrogen_bonds_accepted": 1}, {"atoms": "Ti6–O7", "group": "OH", "length_ang": 1.803, "bond_order": 1.03, "charge": -0.81, "hydrogen_bonds_accepted": 0}, {"atoms": "Ti6–O8", "group": "OH", "length_ang": 1.799, "bond_order": 1.01, "charge": -0.79, "hydrogen_bonds_accepted": 1}, {"atoms": "Ti6–F9", "group": "F", "length_ang": 1.823, "bond_order": 0.74, "charge": -0.54, "hydrogen_bonds_accepted": 0}, {"atoms": "Ti6–O12", "group": "OH", "length_ang": 1.8, "bond_order": 1.0, "charge": -0.79, "hydrogen_bonds_accepted": 1}]}], "barrier": {"at_25_C_kJ_per_mol": {"ωB97M-V": 35.9, "PBE0-D3(BJ)": 26.3, "r²SCAN-D4": 30.7, "LC-ωPBE-D3(BJ)": 35.6, "ωB97M-V in C-PCM": 30.3}, "range_over_the_methods_kJ_per_mol": 9.6, "that_range_as_percent_of_ωB97M-V's_barrier": 27, "by_ωB97M-V_it_runs": "from the reactants' complex to saddle 1", "its_parts_by_ωB97M-V_kJ_per_mol": {"energy_in_a_vacuum": -38.9, "the_continuum": 77.2, "zero_point_energy": -4.0, "thermal_enthalpy": -3.0, "minus_T_times_entropy": 4.6}, "the_same_rise_by_the_structures'_B3LYP-D4_kJ_per_mol": 31.4}, "rates": [{"celsius": 25, "barrier_by_ωB97M-V_kJ_per_mol": 35.9, "log10_of_the_rate_per_second_with_1_mol_per_L_of_etchant": {"ωB97M-V": 6.5, "PBE0-D3(BJ)": 8.2, "r²SCAN-D4": 7.4, "LC-ωPBE-D3(BJ)": 6.6, "ωB97M-V in C-PCM": 7.5}}, {"celsius": 80, "barrier_by_ωB97M-V_kJ_per_mol": 36.8, "log10_of_the_rate_per_second_with_1_mol_per_L_of_etchant": {"ωB97M-V": 7.4, "PBE0-D3(BJ)": 8.8, "r²SCAN-D4": 8.2, "LC-ωPBE-D3(BJ)": 7.5, "ωB97M-V in C-PCM": 8.2}}], "net_reaction": {"about": "That bond's reaction with the neutral reagent, between separate molecules in the continuum with no explicit water, each at 1 mol/L but for water, which is pure. Against eight measured equilibria, ωB97M-V's net reactions are 28 kJ/mol (109%) too favourable for the four in which HF replaces a borate's OH, and 6 (47%) off on average for the rest.", "smiles": "O + [OH][Ti]([OH])([OH])[O][Ti]([OH])([OH])[F] >> [OH][Ti]([OH])([OH])[F] + [OH][Ti]([OH])([OH])[OH]", "free_energy_at_25_C_kJ_per_mol": {"ωB97M-V": 6.9, "PBE0-D3(BJ)": 10.3, "r²SCAN-D4": 9.9, "LC-ωPBE-D3(BJ)": 8.1, "CCSD(T)": 20.0, "ωB97M-V in C-PCM": 3.8}, "energy_without_thermal_terms_by_ωB97M-V_kJ_per_mol": 40.6}, "starts_in_the_search": 11084, "series": ["M(OH)₂F–OM(OH)₃, in which what changes is the element M", "Ti(OH)₂F–OTi(OH)₃ with each etchant"], "structures_ang": {"the separate cluster": ["O -1.925 -0.569 -0.131", "Ti -0.683 -0.409 -1.431", "O -1.068 0.923 -2.610", "O -0.479 -1.943 -2.391", "O 0.846 -0.020 -0.483", "Ti 1.305 0.154 1.232", "O 1.977 1.783 1.598", "O -0.243 -0.149 2.154", "F 2.538 -1.098 1.671", "H -1.635 -0.459 0.803", "H -1.525 1.748 -2.380", "H -0.603 -2.835 -2.029", "H 1.986 2.567 1.023", "H -0.491 0.308 2.975"], "the reactants' complex": ["O 0.054 -0.609 2.112", "Ti 1.036 0.713 1.148", "O 1.952 2.209 1.811", "O -2.786 0.877 0.245", "O 0.621 0.747 -0.542", "Ti 0.129 -0.393 -2.095", "O 0.777 0.490 -3.350", "O -1.723 0.157 -2.086", "F -0.158 -2.084 -2.917", "O 1.984 -1.455 -1.430", "O 2.543 -0.435 0.962", "O -0.839 -1.893 -0.152", "O -0.786 1.894 1.650", "H -0.685 -0.320 2.668", "H 1.571 3.099 1.838", "H -3.096 0.061 0.665", "H 2.276 -1.193 -0.510", "H -0.408 -2.758 -0.206", "H 1.898 -2.420 -1.429", "H 2.890 -0.924 1.722", "H -1.572 1.533 1.138", "H -0.565 -1.524 0.723", "H -1.982 0.806 -2.756", "H -0.733 2.836 1.424", "H -2.398 0.585 -0.633"], "saddle 1": ["O -2.089 1.492 0.310", "Ti -0.307 1.794 0.453", "O 1.942 2.047 0.488", "O -0.266 3.135 1.726", "O 0.171 0.078 0.969", "Ti 1.480 -1.317 -1.075", "O 0.061 -0.533 -2.021", "O 2.679 -0.218 -0.631", "F 2.251 -2.359 -2.403", "O -2.511 -0.857 -1.019", "O -0.015 2.202 -1.363", "O 1.072 -2.656 0.210", "O -1.438 -2.244 1.144", "H -2.384 0.672 -0.173", "H 2.301 2.082 1.389", "H -1.627 -0.797 -1.458", "H 0.025 0.449 -1.992", "H 2.315 1.207 0.077", "H -2.331 -1.443 -0.254", "H -1.055 3.306 2.266", "H 0.853 2.569 -1.592", "H -0.524 -0.585 1.163", "H 1.601 -2.702 1.022", "H -1.654 -2.760 1.934", "H -0.551 -2.562 0.831"], "the products' complex": ["O -0.785 1.552 1.264", "Ti 1.005 1.289 1.864", "O 2.168 1.563 0.397", "O 1.364 2.313 3.123", "O 1.200 -0.524 2.365", "Ti 0.959 -1.728 -1.383", "O -0.500 -2.017 -2.401", "O 1.465 -0.011 -1.565", "F 2.295 -2.842 -1.934", "O -0.864 1.668 -1.529", "O -2.608 -0.478 -1.765", "O 0.543 -2.048 0.339", "O -2.043 -0.920 0.916", "H -1.347 2.216 1.690", "H 2.866 2.231 0.345", "H -0.880 1.702 -0.543", "H -1.337 -1.489 -2.234", "H 1.837 0.592 -0.847", "H -0.065 1.133 -1.714", "H -2.091 0.363 -1.801", "H -2.572 -0.695 -0.802", "H 1.438 -0.844 3.248", "H 0.865 -1.541 1.149", "H -1.666 -0.025 1.088", "H -1.247 -1.459 0.731"]}, "run_times": ["search by a learned potential (OrbMol-v2) plus a model of solvation (25 atoms): 804 s on 32 vCPUs (AMD EPYC).", "convergence of saddles, with the descents to their ends, by B3LYP-D4 in C-PCM water, in PySCF, 2 runs (25 atoms): 710 to 826 s each on 16 vCPUs (AMD EPYC, Intel Xeon).", "relaxation of the lowest candidates by B3LYP-D4 in C-PCM water, in PySCF, 6 runs (25 atoms): 219 to 585 s each on 16 vCPUs (AMD EPYC).", "search by a learned potential (OrbMol-v2) plus a model of solvation, 5 runs (11 to 25 atoms): 125 to 887 s each on 16 vCPUs (AMD EPYC).", "vibrations by B3LYP-D4 in C-PCM water, in PySCF, 4 runs (25 atoms): 684 to 807 s each on 32 vCPUs (AMD EPYC, Intel Xeon).", "def2-TZVPD single points in PySCF, in four functionals in SMD water, and in ωB97M-V also in C-PCM and a vacuum, 7 runs (25 atoms): 775 to 1,104 s each on 8 vCPUs (AMD EPYC, Intel Xeon).", "relaxation of the lowest candidates by B3LYP-D4 in C-PCM water, in PySCF (14 atoms): 342 s on 8 vCPUs (AMD EPYC).", "vibrations by B3LYP-D4 in C-PCM water, in PySCF (14 atoms): 234 s on 16 vCPUs (AMD EPYC).", "relaxation of the lowest candidates by B3LYP-D4 in C-PCM water, in PySCF, 4 runs (3 to 11 atoms): 17 to 163 s each on 4 vCPUs (AMD EPYC).", "vibrations by B3LYP-D4 in C-PCM water, in PySCF, 4 runs (3 to 11 atoms): 7 to 149 s each on 4 vCPUs (AMD EPYC).", "search by a learned potential (OrbMol-v2) plus a model of solvation, 3 runs (3 to 9 atoms): 10 to 205 s each on 4 vCPUs (AMD EPYC, Intel Xeon).", "def2-TZVPD single points in PySCF, in four functionals in SMD water, and in ωB97M-V also in C-PCM and a vacuum, 5 runs (3 to 14 atoms): 18 to 505 s each on 4 vCPUs (AMD EPYC)."]}